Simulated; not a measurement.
{"formula": "RbPaVO5", "space_group": "C2/c", "property": "effective masses", "method": {"name": "r²SCAN without spin–orbit coupling or phonons, as the bare bands' conductivity masses, averaged over each edge's carriers at 300 K", "program": "The DFT code and BoltzTraP2 26.3.1"}, "notes": ["A carrier's mass is the harmonic mean over directions.", "The distance to the next band is the least at one k-point, among the states within 0.1 eV of the edge.", "A density-of-states mass is that of one band with both spins which would hold as many carriers.", "The moments are held in their order, which a real crystal may have lost at 300 K. Another order, even of nearly the same energy, can halve or double a heavy mass.", "In reality an actinide's 5f bands are much changed by spin–orbit coupling and by correlation, which are left out, so the figures for any edge that is made of them are only a rough guide.", "Coordinates of k are in the reciprocal axes of the conventional cell.", "The remaining notes are on the crystal's structure and ground state.", "Few compounds of Pa have been made, so a missing competing phase is likelier than usual.", "r²SCAN can choose the wrong magnetic order, or give one to a crystal that really has none."], "caution": "Some of these results are doubtful; see the notes after them.", "values": {"electron_mass_mₑ": 3.4, "electron_masses_by_direction_mₑ": {"along b": 2.5, "at 13° from the normal to the bc plane": 2.9, "at 13° from c": 7.3}, "electron_density_of_states_mass_mₑ": 2.2, "effective_density_of_conduction_states_at_300_K_per_cm3": 8.1e+19, "conduction_bottom_at": "zone-boundary point k = (0, 1, 0)", "distance_to_the_next_conduction_band_of_its_spin_eV": 0.12, "distance_to_the_conduction_bottom_of_the_other_spin_eV": 0.5, "hole_mass_mₑ": 7.1, "hole_masses_by_direction_mₑ": {"at 8° from a": 3.5, "at 8° from the normal to the ab plane": 11, "along b": 23}, "hole_density_of_states_mass_mₑ": 6.6, "effective_density_of_valence_states_at_300_K_per_cm3": 4.3e+20, "valence_top_at": "zone-boundary point k = (0.5, 0.5, 0)", "distance_to_the_next_valence_band_of_its_spin_eV": 0.0, "distance_to_the_valence_top_of_the_other_spin_eV": 2.91}, "structure": {"cell": {"a": 7.528, "b": 10.04, "c": 8.051, "beta": 115.61}, "sites": [["Rb", "4e", 0, 0.3344, 0.25], ["Pa", "4a", 0, 0, 0], ["V", "4e", 0, 0.689, 0.25], ["O", "4e", 0, 0.0647, 0.25], ["O", "8f", 0.0789, 0.2025, 0.617], ["O", "8f", 0.1918, 0.422, 0.8888]], "relaxed_in": "r²SCAN", "starting_structure": "a calculated one from the Alexandria database"}, "ground_state": {"method": "r²SCAN", "program": "dft", "energy_above_hull_meV_per_atom": 76, "magnetic_order": "ferromagnetic"}, "notes_on_the_results": {"notes": ["HSE06 puts the valence top near k = (0.5, 0, 0.21), so the holes' masses may differ from these.", "The gap of these bands, 0.23 eV, is well under HSE06's, 2.23, but HSE06 can overstate the gaps of such compounds, so either may be the nearer.", "The real crystal may be a metal, without these band edges.", "The remaining notes are on the crystal's structure and ground state.", "Without a U, the gap in r²SCAN of a compound with moments on an open d shell can be several times too narrow."], "on_the_method": {"known_error": "We have no test on magnets or on bands as narrow as its electrons' and holes', whose masses depend strongly on the functional, and whose real carriers often hop as small polarons."}}, "run_times": {"this_property": ["r²SCAN single point with band energies, 5 runs (16 atoms, 144 k-points, spin-polarised): from 13 s (bands at 40 k-points) to 89 s (bands at 320 k-points) on 16 vCPUs, summing to 3.2 min.", "BoltzTraP2, band interpolation and Boltzmann transport (16 atoms, 4 bands, 351 irreducible k-points): 6 s on 4 vCPUs (AMD EPYC).", "Together these used 51 vCPU-minutes."]}}